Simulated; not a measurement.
{"formula": "Hf3CuZn12", "space_group": "P4/mmm", "property": "plasma frequency and Fermi velocity", "method": {"name": "r²SCAN", "program": "The DFT code and BoltzTraP2 26.3.1", "known_error": "In our tests on 28 metals, its plasma frequencies missed the measured ones by 13% in the median and were mostly too high, most of all in the magnets Fe and FeSn, at 1.7 and 2.6 times the measured."}, "notes": ["BoltzTraP2 interpolated the bands from 225 irreducible k-points. The sums over the Fermi surface are at 300 K, without spin–orbit coupling. The plasma frequency is Drude's, unscreened. All electrons are taken to have one mean free path λ, which isn't calculated. Correlations that make electrons heavier are left out."], "structure": {"cell": {"a": 4.037, "c": 14.971}, "sites": [["Hf", "1a", 0, 0, 0], ["Hf", "2g", 0, 0, 0.2627], ["Cu", "1b", 0, 0, 0.5], ["Zn", "1c", 0.5, 0.5, 0], ["Zn", "1d", 0.5, 0.5, 0.5], ["Zn", "2h", 0.5, 0.5, 0.2645], ["Zn", "4i", 0, 0.5, 0.1311], ["Zn", "4i", 0, 0.5, 0.3919]], "relaxed_in": "r²SCAN", "starting_structure": "a calculated one from the Alexandria database"}, "values": {"plasma_frequency_eV": 4.69, "rms_fermi_velocity_1e5_m_per_s": 6.29, "resistivity_times_mean_free_path_1e-16_ohm_m2": 15.1, "lowest_plasma_frequency_eV": 3.04, "highest_plasma_frequency_eV": 5.33, "resistivity_times_mean_free_path_along_best_axis_1e-16_ohm_m2": 12.0, "resistivity_times_mean_free_path_along_worst_axis_1e-16_ohm_m2": 31.8}, "ground_state": {"method": "r²SCAN", "program": "dft", "energy_above_hull_meV_per_atom": 30, "magnetic_order": "none"}, "notes_on_the_results": {"notes": ["The plasma frequency is 5.33 eV in the ab plane and 3.04 along c, with a root mean square of 4.69. On their own k-mesh, these sums have 0.32 states per eV and atom at the Fermi level.", "The resistivity times λ is 12.0 × 10⁻¹⁶ Ω m² in the ab plane and 31.8 along c, with a harmonic mean of 15.1."]}, "run_times": {"this_property": ["r²SCAN single point with band energies, 5 runs (16 atoms, 196 k-points): from 11 s (bands at 44 k-points) to 47 s (bands at 320 k-points) on 16 vCPUs (AMD EPYC), summing to 2.2 min.", "BoltzTraP2, band interpolation and Boltzmann transport, 3 runs (16 atoms, 11 bands): from 5 s (44 irreducible k-points) to 7 s (225 irreducible k-points) on 4 vCPUs (AMD EPYC), summing to 18 s.", "Together these used 36 vCPU-minutes."]}}